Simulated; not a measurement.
{"formula": "CsGeCl3", "space_group": "R3m", "property": "surface energy and band edges", "of": {"face": "(0 0 0 1)", "terminations": ["Cs, with 3 Cl at 0.14 Å beneath it as cut", "Ge, with 3 Cl at 1.28 Å beneath it as cut"]}, "method": {"name": "r²SCAN+rVV10 on a slab", "program": "dft"}, "notes": ["The slab's two sides differ, so its energy and stress are their means, and any pair of numbers is in the order of the terminations.", "The slab is bare and stoichiometric. A learned potential (PET-OMat) chose its cut.", "The remaining notes are on the crystal's structure and ground state.", "The gap of a halide in r²SCAN+rVV10 is typically 25 to 35% too narrow, by our tests."], "caution": "Some of these results are doubtful; see the notes after them.", "values": {"mean_surface_energy_J_per_m2": null, "ionisation_energy_eV": null, "electron_affinity_eV": null}, "structure": {"cell": {"a": 7.573, "c": 9.294}, "sites": [["Cs", "3a", 0, 0, 0], ["Ge", "3a", 0, 0, 0.4859], ["Cl", "9b", 0.1534, 0.8466, 0.3485]], "relaxed_in": "r²SCAN+rVV10", "starting_structure": "a calculated one from the Materials Project", "slab": {"atoms": 35, "thickness_A": 21.7, "surface_cell": {"a": 7.57, "b": 7.57, "gamma": 120.0}}}, "ground_state": {"method": "r²SCAN+rVV10", "program": "dft", "energy_above_hull_meV_per_atom": 0, "magnetic_order": "none"}, "notes_on_the_results": {"notes": ["Those differ slightly, which adds to the error of any difference between the runs, and can by itself fail a check.", "As cut, the slab seems to have an electric field inside, from a polar cut or from charge that passes between its sides, and it wasn't relaxed. Another termination of this face needn't have one. Such a field tilts a slab's levels, and makes its energy depend on its thickness. So its figures are unreliable, and none is given as a value.", "The cut breaks 12.1 Cs–Cl (3.78 to 3.81 Å) bonds per nm², besides 6.0 Ge–Cl (2.98 Å) contacts, for the two new faces together."], "on_the_method": {"known_error": "None applies, since it gives no value."}}, "run_times": {"this_property": ["The learned potential PET-OMat, first guess at the structure, which DFT may not use (5 atoms): 9 s on 4 vCPUs (Intel Xeon).", "The learned potential PET-OMat, screening and relaxations of candidate slabs, 5 runs (at most 128 atoms): from 49 s (1 face) to 3.5 min (12 faces) on 16 vCPUs (AMD EPYC), summing to 8.5 min.", "r²SCAN+rVV10 relaxation in a fixed cell, 4 runs (cell with vacuum): from 27 s (20 atoms, 9 k-points, 6 steps) to 58 s (45 atoms, 6 k-points, 6 steps) on 16 vCPUs, summing to 2.8 min.", "r²SCAN+rVV10 single point, 9 runs: from 7 s (5 atoms, 80 k-points) to 68 s (5 atoms, 1,344 k-points) on 4 vCPUs (Intel Xeon), summing to 4.2 min.", "r²SCAN+rVV10 single point, 10 runs: from 10 s (20 atoms, 16 k-points, cell with vacuum) to 41 s (45 atoms, 9 k-points, cell with vacuum) on 16 vCPUs (Intel Xeon), summing to 4.3 min.", "r²SCAN+rVV10 single point with band energies, 2 runs (cell with vacuum): 75 s (30 atoms, 12 k-points, bands at 29 k-points) and 82 s (45 atoms, 9 k-points, bands at 14 k-points) on 16 vCPUs (Intel Xeon).", "r²SCAN+rVV10 single point with band energies (5 atoms, 54 k-points, bands at 1 k-point): 7 s on 4 vCPUs (Intel Xeon).", "HSE06 single point, 3 runs: from 5 s (5 atoms, 54 k-points) to 47 s (30 atoms, 4 k-points, cell with vacuum) on 16 vCPUs (Intel Xeon), summing to 80 s.", "r²SCAN+rVV10 single point, 2 runs (20 atoms, cell with vacuum): 59 s (16 k-points) and 2.3 min (121 k-points) on 16 vCPUs (Intel Xeon).", "Together these used 6.4 vCPU-hours.", "These runs were for 7 cuts of its faces together."]}}